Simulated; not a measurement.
{"step": "N(CH3)2* → CH3NCH2* + H*", "face": "NiSi₂(111)", "about": "Part of a network of reactions for the thermal atomic layer deposition of NiSi2 on itself. The slab was cut from the crystal at rev-vdW-DF2's lattice (a = 5.437 Å), and is 10.9 Å thick, with its lowest 50% of atoms held and Si outermost. In rev-vdW-DF2 it had the lowest surface energy of 18 endings of 9 low-index faces that aren't polar, each in its smallest cell, at chemical potentials midway between those of the film's equilibria with its two neighbouring solids. In rev-vdW-DF2's tests of this slab with Cl, CO and an adatom, a finer k-mesh than the energies' moved an energy of adsorption by up to 0.02 eV (2.5%), a wider cell (where the site was the same) by 0.009 eV (1.1%), and more held layers by 0.01 eV (1.2%), where the percentages are of those energies' mean size.", "method": "Plane-wave PAW DFT in our DFT code. rev-vdW-DF2 made the structures and vibrations, from starts that learned potentials proposed, and r²SCAN+rVV10, optB88-vdW and RPBE are single points on those structures. optB88-vdW is close kin to rev-vdW-DF2, so their agreement shows little, and RPBE has no dispersion, so it binds large fragments too weakly. A star marks what is adsorbed. Each fragment is alone in its cell on a clean face, where a film that grows is crowded and rough. Energies are electronic, with no zero-point energy unless they say so. The slab is Ni36Si72, with its lowest 54 atoms held, in a cell of 1.15 nm² by 27.5 Å, with a dipole correction. Its k-mesh is 2×2 shifted for structures and 3×3 shifted for energies, which are extrapolated from a Gaussian smearing of 0.2 eV. Each energy had a search for lower electronic states. rev-vdW-DF2's also tested for a magnet, and the other methods have spin only where it found one. Wavenumbers are with the slab held still, so by the reduced mass the stretch of a bond to one of its atoms is too low, by up to about half where that atom is much the lighter. Reactants and products are each at their lowest found, and apart, from runs that aren't among those timed here. Atoms count as bonded within 1.22 times the sum of their covalent radii plus 0.1 Å, and hollows of different stacking aren't told apart.", "search": "The learned potential PET-MAD began 18 scans and 40 guesses with the bonds half made, and refined the lowest, which it also tried at 24 other places. Another learned potential climbed from 32 copies of the lowest tops. DFT tried 2 of the lowest paths, and a lower one may exist. Moves between sites and conformers are taken to be faster than the step. One calculator jumped between all these structures, which is the likely cause of any warning on its trajectory's energy.", "known_errors": ["Against 15 barriers of small molecules on Ru, Rh, Ir and NiAl, derived from measurements (three are those of functionals that match molecular beams, one of them RPBE), the mean absolute error was 0.41 eV (46% of the mean size) in rev-vdW-DF2, 0.50 (55%) in r²SCAN+rVV10, 0.35 (39%) in optB88-vdW and 0.16 (18%) in RPBE. On average rev-vdW-DF2 put the 7 from the gas 0.56 eV (77%) too low, the 5 splittings on the surface 0.29 eV (31%) too low and the 3 recombinations 0.28 eV (22%) too high. In rev-vdW-DF2, 29 differences between them of over 0.2 eV (0.87 on average) were 58% off, and 86% had the right sign. So rev-vdW-DF2 missed our pass mark (0.2 eV and 25%, with differences under 50% off and 85% right in sign). RPBE met it. Trends between faces are barely tested. No measured case had a halogen, a precursor or a large ligand, or was on Mo or a silicide.", "A random 162 steps were searched again on PET-MAD alone, about three times as hard and from another seed. In rev-vdW-DF2 its top was over 0.1 eV lower (about 14% of a typical barrier) in 24, and that much higher in 11. Only 10 of the lower ones were converged saddles that lead to the products, and those were at most 0.5 eV lower.", "As a test of the program alone, VASP made r²SCAN+rVV10 single points on the same structures for 1099 steps of smaller fragments without spin. Its barriers differed from our DFT code's by a mean 0.004 eV (0.6% of their mean size), and by at most 0.03."], "outcome": "The top is a saddle that was converged on DFT's forces, with a negative curvature along its mode. DFT relaxations from its two sides gave the structures before and after it. Those could stop at 0.05 eV/Å, so either may be a shelf and no true minimum.", "top_above_the_reactants_eV": {"rev-vdW-DF2": 0.97, "r²SCAN+rVV10": 1.0, "optB88-vdW": 0.99, "RPBE": 1.03, "range": "0.06 eV, 6% of their mean size (0.03 eV without RPBE)"}, "reaction_energy_eV": {"rev-vdW-DF2": 0.59, "r²SCAN+rVV10": 0.58, "optB88-vdW": 0.56, "RPBE": 0.62, "range": "0.06 eV, 10% of their mean size (0.03 eV without RPBE)", "signs": "agree"}, "rates": {"about": "By transition-state theory, at kT/h over the highest in free energy of the top and the two sides, with no tunnelling, diffusion or count of equivalent paths. Where two fragments meet, a constant is per site, and is to be multiplied by both coverages. The adsorbate's atoms vibrate harmonically on a rigid slab, with imaginary modes and those under 50 cm⁻¹ raised to that, which understates the entropy of what is loosely bound.", "°C": [200, 300, 400], "forward": {"rev-vdW-DF2_zero_point_change_to_the_top_eV": -0.15, "rev-vdW-DF2_prefactor_over_the_top_at_300_°C_per_s": "2.0e+12", "log10_rate_constant_per_s": {"rev-vdW-DF2": [3.5, 5.1, 6.2], "r²SCAN+rVV10": [3.2, 4.8, 6.0], "optB88-vdW": [3.3, 4.9, 6.0], "RPBE": [2.8, 4.5, 5.7], "range": [0.7, 0.6, 0.5], "range_without_RPBE": [0.3, 0.3, 0.2]}}, "backward": {"rev-vdW-DF2_zero_point_change_to_the_top_eV": -0.03, "rev-vdW-DF2_prefactor_over_the_top_at_300_°C_per_s": "9.2e+12", "log10_rate_constant_per_s": {"rev-vdW-DF2": [9.2, 9.9, 10.4], "r²SCAN+rVV10": [8.7, 9.5, 10.1], "optB88-vdW": [8.6, 9.4, 10.0], "RPBE": [8.9, 9.6, 10.2], "range": [0.6, 0.5, 0.4], "range_without_RPBE": [0.6, 0.5, 0.4]}}}, "in_rev-vdW-DF2": {"apart": {"N(CH3)2*": "N to 1 Si", "CH3NCH2*": "C to 1 Si; N to 1 Si", "H*": "H to 1 Si"}, "along_the_path": {"before": {"eV_against_the_top_on_the_structures_mesh": -0.95, "parting_C1–H3_Å": 1.11, "bonded": "N to 1 Si"}, "top": {"eV_against_the_top_on_the_structures_mesh": 0.0, "parting_C1–H3_Å": 1.82, "bonded": "H to 1 Si; N to 1 Si"}, "after": {"eV_against_the_top_on_the_structures_mesh": -0.11, "parting_C1–H3_Å": 4.07, "bonded": "H to 1 Si; N to 1 Si"}}, "at_the_top": {"bonds_to_the_slab_Å": {"H3–Si(s)": [1.61], "N5–Si(s)": [1.86]}, "own_bonds_Å": {"C1–H2": 1.09, "C1–H4": 1.09, "C1–N5": 1.32, "N5–C6": 1.47, "C6–H7": 1.1, "C6–H8": 1.1, "C6–H9": 1.1}, "bader_charge_e": -0.8, "bader_charges_e": {"C1": 0.52, "H2": 0.08, "H3": -0.47, "H4": 0.06, "N5": -1.39, "C6": 0.3, "H7": 0.04, "H8": 0.04, "H9": 0.02}, "work_function_eV": {"clean": 4.74, "with_it": 3.92}, "largest_move_of_a_slab_atom_Å": 0.14, "wavenumbers_cm-1": "484i 78 99 128 208 253 309 392 535 642 763 909 973 1069 1094 1211 1321 1392 1418 1435 1447 1518 2925 2978 2996 3032 3105", "structure_Å": "C1 0.00 0.00 2.29; H2 -0.74 0.67 1.84; H3 1.24 1.10 1.53; H4 0.35 0.22 3.30; N5 0.12 -1.23 1.82; C6 0.86 -2.23 2.61; H7 1.88 -2.36 2.21; H8 0.33 -3.19 2.55; H9 0.92 -1.90 3.66; Si(s) 1.62 1.56 0.04; Si(s) -0.24 -1.64 0.04"}}, "run_times": ["a search for a fragment's poses with the learned potential PET-MAD (117 atoms): 834 s on 16 vCPUs (Intel Xeon).", "a search for a step's saddles with the learned potential PET-MAD (117 atoms): 1,335 s on 16 vCPUs (AMD EPYC).", "rev-vdW-DF2 search for a saddle and its ends in our DFT code, with the learned potential PET-MAD choosing the steps (117 atoms): 657 s on 16 vCPUs (AMD EPYC).", "rev-vdW-DF2 relaxation of a slab in our DFT code (108 atoms): 33 s on 16 vCPUs (AMD EPYC).", "rev-vdW-DF2 single point on a slab in our DFT code, with a search for lower electronic states, 3 runs (108 to 117 atoms): 26 to 314 s each on 16 vCPUs (AMD EPYC).", "r²SCAN+rVV10 single point on a slab in our DFT code, with a search for lower electronic states, 2 runs (108 to 117 atoms): 128 to 173 s each on 16 vCPUs (AMD EPYC).", "optB88-vdW single point on a slab in our DFT code, with a search for lower electronic states, 2 runs (108 to 117 atoms): 47 to 59 s each on 16 vCPUs (AMD EPYC).", "RPBE single point on a slab in our DFT code, with a search for lower electronic states, 2 runs (108 to 117 atoms): 38 to 45 s each on 16 vCPUs (AMD EPYC).", "searches for saddles and their ends with a learned potential, and not DFT (117 atoms): 28 s on one shared H100.", "rev-vdW-DF2 force constants of an adsorbate by finite differences in our DFT code, 2 runs (117 atoms): 619 to 714 s each on 16 vCPUs (AMD EPYC)."]}